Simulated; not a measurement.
{"formula": "Ca2Mg(PO4)2·2H2O", "space_group": "P-1", "property": "quasiparticle band gap", "method": {"name": "G₀W₀ from r²SCAN, without phonons or spin–orbit coupling", "program": "dft", "known_error": "In our tests on 11 crystals to which it gave over 7 eV, G₀W₀ from r²SCAN missed the measured band gap by 0.45 eV on average and by up to 0.9, and was too wide in all five oxides and too narrow in three of four fluorides."}, "notes": ["Excitons absorb light below this gap: by some tens of meV in a covalent semiconductor, by up to several tenths of an eV in an oxide, and by 1 to 4 eV where molecular ions or separate groups, such as NO₂⁻ or VO₄³⁻, hold them.", "The DFT code gives the quasiparticle levels, and our own scripts extrapolate them in plane waves and k-points and interpolate them onto a denser mesh of k-points.", "Coordinates of k are in the reciprocal axes of the conventional cell."], "structure": {"cell": {"a": 5.438, "b": 5.718, "c": 6.779, "alpha": 107.44, "beta": 97.22, "gamma": 108.65}, "sites": [["Ca", "2i", 0.3479, 0.6987, 0.2391], ["Mg", "1a", 0, 0, 0], ["H", "2i", 0.0803, 0.1698, 0.6831], ["H", "2i", 0.1457, 0.1231, 0.3974], ["P", "2i", 0.3359, 0.6658, 0.7559], ["O", "2i", 0.0686, 0.9497, 0.2779], ["O", "2i", 0.1063, 0.666, 0.8719], ["O", "2i", 0.2799, 0.3769, 0.6144], ["O", "2i", 0.3655, 0.8425, 0.6244], ["O", "2i", 0.4038, 0.2543, 0.0713]], "relaxed_in": "r²SCAN", "starting_structure": "a measured one from the Crystallography Open Database"}, "values": {"band_gap_eV": 9.0, "gap_type": "indirect", "valence_top_at": "zone-boundary point k = (0, 0.5, −0.5)", "conduction_bottom_at": "Γ", "least_direct_gap_eV": 9.15, "least_direct_gap_at": "Γ", "numerical_error_eV": 0.09, "quasiparticle_weight_at_valence_top": 0.81, "quasiparticle_weight_at_conduction_bottom": 0.87, "gap_between_the_same_states_in_r²SCAN_eV": 6.35, "gap_between_the_same_states_with_bare_exchange_eV": 16.3}, "ground_state": {"method": "r²SCAN", "program": "dft", "energy_above_hull_meV_per_atom": 0, "band_gap_eV": 6.35, "magnetic_order": "none"}, "notes_on_the_results": {"notes": ["On 40 k-points, with the screening and the empty bands cut off at 100 eV, G₀W₀'s gap is an unconverged 8.43 eV. Extrapolating the mesh, from 18 and 40 points, changes that by −0.01 eV. Extrapolating the basis, by runs with harder PAW files and cutoffs of up to 260 eV on a coarser mesh, and by a remainder that is fitted to higher cutoffs in small cells, changes it by +0.58 eV. The numerical error is about ±0.09 eV, mostly from the basis.", "Leaving out phonons usually makes so wide a gap wider than the real one, but G₀W₀ itself can fall short here, and the two errors then partly cancel: against measured gaps with the phonons' narrowing removed, G₀W₀ from r²SCAN was 0.3 eV too narrow in MgO and 0.9 in LiF."]}, "run_times": {"this_property": ["G₀W₀@r²SCAN quasiparticle energies with their ground state, 4 runs (19 atoms): from 9 s (4 k-points, 471 bands, 100 eV screening cutoff) to 34 s (18 k-points, 471 bands, 100 eV screening cutoff) on 4 vCPUs (Intel Xeon), summing to 94 s.", "G₀W₀@r²SCAN quasiparticle energies with their ground state, 2 runs (19 atoms): 22 s (4 k-points, 1,811 bands, 260 eV screening cutoff) and 27 s (40 k-points, 471 bands, 100 eV screening cutoff) on 16 vCPUs (Intel Xeon).", "r²SCAN single point with band energies (19 atoms, 60 k-points, bands at 27 k-points): 9 s on 16 vCPUs (Intel Xeon).", "Together these used 22 vCPU-minutes."]}}